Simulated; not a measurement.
{"formula": "Mg6NiCoO8", "space_group": "P4/mmm", "property": "band gap and magnetic moments under pressure", "method": {"name": "r²SCAN+U (U = 2.4 eV on Ni and 2.3 eV on Co), from cells of slightly less and more volume with the shape and atoms relaxed, at 0 K", "program": "dft", "known_error": "In our tests of r²SCAN on nine mostly stiff crystals without moments, the gap's dE/d ln V was on average 1.0 eV from the measured one and its dE/dP 7 meV per GPa, though a soft crystal's error per GPa can be many times that, and those tests say nothing of a magnet's slopes."}, "notes": ["The remaining notes are on the crystal's structure and ground state.", "In our tests on oxides, the gap in r²SCAN with a U missed measured ones by 0.5 eV on average, and was about as often too wide as too narrow.", "r²SCAN+U can choose the wrong magnetic order, or give one to a crystal that really has none."], "values": {"gap_slope_with_pressure_meV_per_GPa": -6.3, "gap_slope_with_log_volume_eV": 1.1, "least_direct_gap_slope_with_log_volume_eV": null, "log_moment_slope_with_log_volume": 0.1, "hydrostatic_bulk_modulus_GPa": 176}, "structure": {"cell": {"a": 4.206, "c": 8.416}, "sites": [["Mg", "1a", 0, 0, 0], ["Mg", "1b", 0, 0, 0.5], ["Mg", "4i", 0, 0.5, 0.2488], ["Ni", "1c", 0.5, 0.5, 0], ["Co", "1d", 0.5, 0.5, 0.5], ["O", "2e", 0, 0.5, 0.5], ["O", "2f", 0, 0.5, 0], ["O", "2g", 0, 0, 0.2501], ["O", "2h", 0.5, 0.5, 0.2476]], "relaxed_in": "r²SCAN+U (U = 2.4 eV on Ni and 2.3 eV on Co)", "starting_structure": "a calculated one from the Materials Project"}, "ground_state": {"method": "r²SCAN+U", "program": "dft", "energy_above_hull_meV_per_atom": 0, "band_gap_eV": 3.36, "magnetic_order": "antiferromagnetic"}, "notes_on_the_results": {"notes": ["With 2% less and more volume (steps of 0.02 in ln V), and the shape and atoms relaxed, in the same magnetic order, the pressure changes by +3.66 and −3.37 GPa, which is a bulk modulus of 176 GPa. Each 1% of volume changes a by 0.33% and c by 0.34%.", "The r²SCAN+U gap changes by −23 meV when squeezed and by +21 meV when stretched, so dE/d ln V is 1.10 eV and dE/dP is −6.3 meV per GPa.", "The least direct gap is given no slope, since the cell folds the bands of a smaller one.", "The integral of the spin density's size, which is 0.29 μB per atom, changes by −0.20% when squeezed and by +0.19% when stretched, so d ln m/d ln V is 0.10."]}, "run_times": {"this_property": ["r²SCAN+U relaxation in a fixed cell, 7 runs (32 atoms, 140 k-points, spin-polarised): from 16 s (1 step) to 1.7 min (3 steps) on 16 vCPUs, summing to 6.6 min.", "r²SCAN+U single point with band energies, 3 runs (32 atoms, 140 k-points, spin-polarised): from 34 s to 43 s (both of those: bands at 59 k-points) on 16 vCPUs, summing to 2.0 min.", "Together these used 2.3 vCPU-hours."]}}